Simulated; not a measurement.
{"formula": "Y6MnAl2", "space_group": "P-62m", "property": "magnetic ground state among collinear orders", "method": {"name": "r²SCAN", "program": "dft", "known_error": "On metals of V to Ni other than oxides and halides in our tests, it told rightly whether a magnet has a net moment or is an antiferromagnet in 82 of 96, made strong magnets' net moments 14% too large on average, and gave moments to 13 of 22 that have no magnetic order. Its competing phases and elements may have used any of our builds. Put on one zero, their energies agreed within 0.13 meV per atom in nine of ten, but about one magnetic run in fifty ended in another state."}, "notes": ["The moments are spins alone, and a site's is that within a sphere whose radius is about 0.4 of its atom's shortest bond.", "A label such as Y1 counts that element's sites, in the structure's order.", "Moments that are too large can reverse the polarisation's sign, as they do in iron.", "In our tests r²SCAN made most magnetic metals' net moments too large, a few by over half. A weak moment can be several times too large, and even a large one may not be real."], "caution": "Some of these results are doubtful; see the notes after them.", "values": {"magnetic_order": "ferrimagnetic", "kind_of_order_is_decided_in_this_method": true, "net_moment_μB_per_formula_unit": 0.38, "magnetisation_T": 0.018, "site_moments_μB": {"Y1": -0.3, "Y2": -0.22, "Mn": 4.0, "Al": 0.08}, "spin_polarisation_at_fermi_level_percent": -43, "list_of_orders": [{"order": "parallel spins on Mn", "energy_meV_per_magnetic_atom": 0}, {"order": "spins opposed in none of the Mn–Mn pairs at 3.90 Å and 1/3 at 8.59 Å", "energy_meV_per_magnetic_atom": 75}, {"order": "spins opposed in none of the Mn–Mn pairs at 3.90 Å and 2/3 at 8.59 Å", "energy_meV_per_magnetic_atom": 145}, {"order": "spins opposed in all of the Mn–Mn pairs at 3.90 Å and none at 8.59 Å", "energy_meV_per_magnetic_atom": 407}]}, "structure": {"cell": {"a": 8.586, "c": 3.896}, "sites": [["Y", "3f", 0.4009, 0, 0], ["Y", "3g", 0.7421, 0, 0.5], ["Mn", "1a", 0, 0, 0], ["Al", "2d", "1/3", "2/3", 0.5]], "relaxed_in": "r²SCAN", "starting_structure": "a calculated one from the Alexandria database"}, "ground_state": {"method": "r²SCAN", "program": "dft", "energy_above_hull_meV_per_atom": 38}, "notes_on_the_results": {"notes": ["By their coarse meshes of k-points, the list's energies can be several meV off.", "The polarisation is averaged over about 0.1 eV, and is negative since it favours the minority spin.", "The sites' moments are largely cancelled by an opposed spin that is spread over the other atoms and between them.", "This is the lowest state found from six collinear starts. The list's distances and energies, per Mn, are from rougher runs with fewer k-points, on the structure relaxed from parallel spins. With the two compared states relaxed and with the full k-points, the best other state of short period whose large spins aren't parallel (spins opposed in none of the pairs at 3.90 Å and 2/3 at 8.59 Å) lies 147 meV per Mn higher. An order that turns over less often, as with two layers up and two down, or unevenly, as with one spin in four, lies closer to parallel spins, at +75 meV per Mn in the rougher runs, but isn't counted as the best other state. The list leaves out further states, from +439 up."]}}